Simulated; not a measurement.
{"formula": "ThB4", "space_group": "P4/mbm", "property": "plasma frequency and Fermi velocity", "method": {"name": "r²SCAN", "program": "The DFT code and BoltzTraP2 26.3.1", "known_error": "In our tests on 28 metals, its plasma frequencies missed the measured ones by 13% in the median and were mostly too high, most of all in the magnets Fe and FeSn, at 1.7 and 2.6 times the measured."}, "notes": ["BoltzTraP2 interpolated the bands from 4280 irreducible k-points. The sums over the Fermi surface are at 300 K, without spin–orbit coupling. The plasma frequency is Drude's, unscreened. All electrons are taken to have one mean free path λ, which isn't calculated. Correlations that make electrons heavier are left out."], "values": {"plasma_frequency_eV": 4.87, "rms_fermi_velocity_1e5_m_per_s": 6.77, "resistivity_times_mean_free_path_1e-16_ohm_m2": 14.7, "lowest_plasma_frequency_eV": 4.09, "highest_plasma_frequency_eV": 6.14, "resistivity_times_mean_free_path_along_best_axis_1e-16_ohm_m2": 9.64, "resistivity_times_mean_free_path_along_worst_axis_1e-16_ohm_m2": 19.9}, "structure": {"cell": {"a": 7.26, "c": 4.122}, "sites": [["Th", "4g", 0.1853, 0.6853, 0], ["B", "4e", 0, 0, 0.2009], ["B", "4h", 0.4098, 0.9098, 0.5], ["B", "8j", 0.039, 0.1745, 0.5]], "relaxed_in": "r²SCAN", "starting_structure": "a measured one from the Crystallography Open Database"}, "ground_state": {"method": "r²SCAN", "program": "dft", "energy_above_hull_meV_per_atom": 0, "magnetic_order": "none"}, "notes_on_the_results": {"notes": ["The plasma frequency is 4.09 eV in the ab plane and 6.14 along c, with a root mean square of 4.87. On their own k-mesh, these sums have 0.22 states per eV and atom at the Fermi level.", "The resistivity times λ is 19.9 × 10⁻¹⁶ Ω m² in the ab plane and 9.64 along c, with a harmonic mean of 14.7."]}, "run_times": {"this_property": ["r²SCAN single point with band energies, 13 runs (20 atoms, 192 k-points): from 10 s (bands at 48 k-points) to 48 s (bands at 1,600 k-points) on 16 vCPUs (AMD EPYC), summing to 5.0 min.", "BoltzTraP2, band interpolation and Boltzmann transport, 5 runs (20 atoms, 6 bands): from 6 s (110 irreducible k-points) to 21 s (1,600 irreducible k-points) on 4 vCPUs (AMD EPYC), summing to 48 s.", "BoltzTraP2, band interpolation and Boltzmann transport (20 atoms, 6 bands, 4,280 irreducible k-points): 90 s on 32 vCPUs (AMD EPYC).", "Together these used 2.2 vCPU-hours."]}}